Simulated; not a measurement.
{"molecule": "tBuOH", "what": "How tert-butanol ionises, takes up an electron and breaks into ions, in the gas", "formula": "C4H10O", "smiles": "CC(C)(C)O", "about": "Each species is calculated as one molecule in vacuum, in its lowest form found. Molecules are chosen to fill series, and some have never been made.", "series": ["The ions of the hydroxyl compounds ROH, in the gas", "Ions by the loss of CH3 from the hydroxyl compounds ROH, in the gas", "Ions by the loss of OH from the hydroxyl compounds ROH, in the gas", "Ions by the loss of H from the hydroxyl compounds ROH, in the gas"], "method": {"program": "PySCF 2.15.1, with density fitting. Our own code converges most of its orbitals, by direct minimisation, moves the atoms, and does some of its sums in a faster order.", "structures": "Relaxed in ωB97X-D3(BJ) and def2-TZVP (def2-SVP on C and H past 12 atoms), with core potentials beyond Kr, and with diffuse s and p functions for an anion. Differences of its forces gave the harmonic vibrations. Hirshfeld's charges and spins rest on spherical, spin-restricted Hartree–Fock atoms in their ground configurations, with fractional fillings.", "search": "A neutral's shapes, conformers and spins were searched with the learned potential OrbMol-v2, and then with DFT. Each ion was relaxed in its likely spins, first in def2-SVP, from the neutral's structure, from forms that the potential proposed and, with up to 8 atoms, from stretched and bent ones. It's the lowest form that any start reached, even if its bonds changed. Other isomers weren't searched for, and may lie lower.", "energies": "Differences of single points on those structures, with all electrons and scalar relativity (X2C), in x2c-TZVPPall with diffuse s, p and d functions (on H, x2c-TZVPall with a diffuse s). Each electronic state is the lowest found in ωB97X-D3(BJ), and the other methods start from it. Open shells are unrestricted, and so is a singlet where that was found to lower it. The main method is ωB97M-V, whose VV10 term is added after convergence, and B2GP-PLYP is a double hybrid. Each species has the spin that is lowest in ωB97M-V, unless all three other functionals put another lower. PBE0, and r²SCAN more so, tend to spread a hole or an extra electron too widely, which makes such ions too stable. An anion counts only if it holds its electron, in ωB97M-V and at its own structure, since the energy of one that doesn't depends on the basis.", "CCSD(T)": "On BHandHLYP's determinant of the same state, in x2c-QZVPPall with diffuse s to f functions (on H, x2c-TZVPPall with diffuse s and p). The empty orbitals are cut to the natural ones with fillings over about 10⁻⁴, and MP2 adds the rest. The valence is correlated, with the outer core of groups 1 to 12 and the filled d shell of groups 13 and 14. It isn't extrapolated to a complete basis.", "shared_terms": "Every method's value includes the same spin–orbit shift, from two-component X2C with Boettger's screening, in a split-valence basis, with 30% exact and 70% non-collinear Slater exchange, whose spin part is scaled where a transition metal's spin would otherwise change. In tests that scaling itself lowered a state by up to 0.14 eV (2% of an ionisation energy), and which states had it isn't recorded. The shift can also miss much of a degenerate level's lowering, which matters most in small radicals of heavy metals. Adiabatic values and thresholds are for 0 K, with the same unscaled zero-point energies. Vertical ones have none. An affinity is positive where the anion lies below the neutral.", "neutrals_whose_search_was_refined_in_PBE0-D3(BJ)_in_dft": ["tBuOH", "CH3", "tBu", "OH", "OtBu"]}, "checks_against_measurements": ["On 58 measured vertical ionisation energies of main-group molecules (all closed-shell, and mostly halides, hydrides and organics), ωB97M-V is off by a mean of 0.14 eV (1.3%), which passes the limit of 3% that was set beforehand, as do its trends. Its mean signed error is -0.7%, and its largest is 0.64 eV. Its differences between related molecules are 8% off, and 123 of the 123 that are clearly not zero have the right sign. The other methods' mean errors are PBE0-D3(BJ) 2.6% on 58, r²SCAN-D4 3.9% on 58, B2GP-PLYP-D3(BJ) 1.5% on 58, CCSD(T) 0.8% on 57.", "On 34 measured adiabatic ionisation energies of main-group molecules (mostly small hydrides, halides and alkyls, and none of Ga, In, Sn or Zn), ωB97M-V is off by a mean of 0.16 eV (1.6%), which passes the limit of 3% that was set beforehand, as do its trends. Its mean signed error is -1.5%, and its largest is 0.49 eV. Its differences between related molecules are 6% off, and 62 of the 63 that are clearly not zero have the right sign. The other methods' mean errors are PBE0-D3(BJ) 2.0% on 52, r²SCAN-D4 2.6% on 52, B2GP-PLYP-D3(BJ) 1.4% on 52, CCSD(T) 0.7% on 52. Cases that ωB97M-V was probably fitted to don't count for it.", "On 16 measured thresholds of dissociative ionisation (of halomethanes, three hydrides and three carbonyls), ωB97M-V is off by a mean of 0.25 eV (2.1%), which passes the limit of 3% that was set beforehand, as do its trends. Its mean signed error is -2.1%, and its largest is 0.86 eV. Its differences between related molecules are 8% off, and 20 of the 21 that are clearly not zero have the right sign. The other methods' mean errors are PBE0-D3(BJ) 0.8% on 16, r²SCAN-D4 2.1% on 16, B2GP-PLYP-D3(BJ) 4.0% on 16, CCSD(T) 1.0% on 14.", "Vertical affinities and the other thresholds have no check of their own."], "check_of_the_search": "120 of these molecules, of up to 25 atoms, were drawn at random and calculated again from other starts, with twice the search. Of 63 main-group ones, 59 kept their ionisation energies and adiabatic affinity within 0.05 eV (about 0.5% of an ionisation energy), and in 1 a value changed by over 0.2 eV or only one search found the ion. Of 57 with a transition metal, 54 kept their ionisation energies and adiabatic affinity within 0.05 eV (about 0.5% of an ionisation energy), and in none a value changed by over 0.2 eV or only one search found the ion.", "check_in_a_second_code": "Psi4 1.11 repeated ωB97M-V's single points for 56 small molecules drawn at random, from its own first guess and with no search for the electronic state. Of 99 adiabatic ionisation energies and affinities, 88 agree within 0.02 eV (about 0.2% of an ionisation energy, or 1% of an affinity), and 9 differ by over 0.1 eV. In 8 of those Psi4's total energies are the higher, as they would be if it stopped in a higher state. The median difference is 0.3 meV. ", "ionisation": {"vertical_ionisation_energy": {"eV": {"ωB97M-V": 10.18, "PBE0-D3(BJ)": 9.99, "r²SCAN-D4": 9.83, "B2GP-PLYP-D3(BJ)": 10.33, "CCSD(T)": 10.38}, "agreement": "They agree on its sign, and span 0.55 eV (5% of ωB97M-V's).", "of_which_eV": {"spin–orbit": 0.0}}, "adiabatic_ionisation_energy": {"eV": {"ωB97M-V": 9.6, "PBE0-D3(BJ)": 9.45, "r²SCAN-D4": 9.29, "B2GP-PLYP-D3(BJ)": 9.62, "CCSD(T)": 9.79}, "agreement": "They agree on its sign, and span 0.50 eV (5% of ωB97M-V's).", "of_which_eV": {"zero-point": -0.07, "spin–orbit": 0.0}}, "the_ion's_relaxation_from_the_neutral's_structure_in_ωB97M-V_eV": -0.51, "the_orbital_that_is_emptied_in_ωB97M-V": {"percent_on": {"O 2p": 61, "C 2p": 30, "H 1s": 5}, "rms_radius_Å": 1.5, "without_that_electron_it_is_a": "doublet"}}, "attachment": {"notes": ["At the neutral's structure, tBuOH⁻ isn't bound in these calculations, so no vertical affinity is given.", "No form of tBuOH⁻ was found that holds its electron and lies less than 1 eV above tBuOH, in ωB97X-D3(BJ) and without zero-point energy."]}, "breaking": {"a_threshold_is": "The least energy that an electron has to bring, for two parts at rest in their lowest forms. An ion can appear later than that, since no barrier or rate of breaking is calculated, and attachment happens only at the molecule's resonances, which aren't calculated either. A negative threshold means that the step gives out energy. To break a bond into neutrals or an ion pair, an electron usually has to excite the molecule first, which can take several eV more than the energy given. Only the breaks that are listed were calculated, and another, such as one within a ligand or the loss of H2 or HX, may need less.", "breaks": [{"parts": [{"species": "(CH3)2COH", "spins": {"(CH3)2COH": "doublet", "(CH3)2COH⁺": "singlet", "(CH3)2COH⁻": "singlet"}, "in_ωB97M-V_eV": {"adiabatic ionisation energy": 6.04, "adiabatic electron affinity": -0.1}}, {"species": "CH3", "name": "methyl radical", "spins": {"CH3": "doublet", "CH3⁺": "singlet", "CH3⁻": "singlet"}, "in_ωB97M-V_eV": {"adiabatic ionisation energy": 9.74, "adiabatic electron affinity": 0.05}}], "thresholds": [{"bond dissociation energy at 0 K": "tBuOH → (CH3)2COH + CH3", "eV": {"ωB97M-V": 3.61, "PBE0-D3(BJ)": 3.42, "r²SCAN-D4": 3.2, "B2GP-PLYP-D3(BJ)": 3.5, "CCSD(T)": 3.65}, "agreement": "They agree on its sign, and span 0.45 eV (12% of ωB97M-V's).", "of_which_eV": {"zero-point": -0.31, "spin–orbit": 0.0}}, {"dissociative ionisation": "e⁻ + tBuOH → (CH3)2COH⁺ + CH3 + 2 e⁻", "eV": {"ωB97M-V": 9.66, "PBE0-D3(BJ)": 9.6, "r²SCAN-D4": 9.41, "B2GP-PLYP-D3(BJ)": 9.62, "CCSD(T)": 9.83}, "of_which_eV": {"zero-point": -0.26, "spin–orbit": 0.0}}, {"dissociative ionisation": "e⁻ + tBuOH → (CH3)2COH + CH3⁺ + 2 e⁻", "eV": {"ωB97M-V": 13.35, "PBE0-D3(BJ)": 13.41, "r²SCAN-D4": 13.35, "B2GP-PLYP-D3(BJ)": 13.27, "CCSD(T)": 13.46}, "of_which_eV": {"zero-point": -0.27, "spin–orbit": 0.0}}, {"dissociative attachment": "e⁻ + tBuOH → (CH3)2COH⁻ + CH3", "eV": {"ωB97M-V": 3.72, "PBE0-D3(BJ)": 3.64, "r²SCAN-D4": 3.38, "B2GP-PLYP-D3(BJ)": 3.61, "CCSD(T)": 3.64}, "agreement": "They agree on its sign, and span 0.34 eV (9% of ωB97M-V's).", "of_which_eV": {"zero-point": -0.41, "spin–orbit": 0.0}}, {"dissociative attachment": "e⁻ + tBuOH → (CH3)2COH + CH3⁻", "eV": {"ωB97M-V": 3.56, "PBE0-D3(BJ)": 3.5, "r²SCAN-D4": 3.33, "B2GP-PLYP-D3(BJ)": 3.55, "CCSD(T)": 3.6}, "agreement": "They agree on its sign, and span 0.27 eV (8% of ωB97M-V's).", "of_which_eV": {"zero-point": -0.34, "spin–orbit": 0.0}}, {"ion pair": "e⁻ + tBuOH → (CH3)2COH⁺ + CH3⁻ + e⁻", "eV": {"ωB97M-V": 9.6, "PBE0-D3(BJ)": 9.67, "r²SCAN-D4": 9.54, "B2GP-PLYP-D3(BJ)": 9.67, "CCSD(T)": 9.78}, "agreement": "They agree on its sign, and span 0.24 eV (3% of ωB97M-V's).", "of_which_eV": {"zero-point": -0.29, "spin–orbit": 0.0}}]}, {"parts": [{"species": "tBu", "name": "tert-butyl radical", "spins": {"tBu": "doublet", "tBu⁺": "singlet", "tBu⁻": "singlet"}, "in_ωB97M-V_eV": {"adiabatic ionisation energy": 6.61, "adiabatic electron affinity": -0.14}}, {"species": "OH", "name": "hydroxyl radical", "spins": {"OH": "doublet", "OH⁺": "triplet", "OH⁻": "singlet"}, "in_ωB97M-V_eV": {"adiabatic ionisation energy": 12.98, "adiabatic electron affinity": 1.7}}], "thresholds": [{"bond dissociation energy at 0 K": "tBuOH → tBu + OH", "eV": {"ωB97M-V": 4.03, "PBE0-D3(BJ)": 3.83, "r²SCAN-D4": 3.72, "B2GP-PLYP-D3(BJ)": 3.94, "CCSD(T)": 4.08}, "agreement": "They agree on its sign, and span 0.36 eV (9% of ωB97M-V's).", "of_which_eV": {"zero-point": -0.29, "spin–orbit": 0.0}}, {"dissociative ionisation": "e⁻ + tBuOH → tBu⁺ + OH + 2 e⁻", "eV": {"ωB97M-V": 10.65, "PBE0-D3(BJ)": 10.57, "r²SCAN-D4": 10.5, "B2GP-PLYP-D3(BJ)": 10.65, "CCSD(T)": 10.88}, "of_which_eV": {"zero-point": -0.28, "spin–orbit": 0.0}}, {"dissociative ionisation": "e⁻ + tBuOH → tBu + OH⁺ + 2 e⁻", "eV": {"ωB97M-V": 17.01, "PBE0-D3(BJ)": 16.78, "r²SCAN-D4": 16.71, "B2GP-PLYP-D3(BJ)": 16.87, "CCSD(T)": 17.0}, "of_which_eV": {"zero-point": -0.33, "spin–orbit": 0.0}}, {"dissociative attachment": "e⁻ + tBuOH → tBu⁻ + OH", "eV": {"ωB97M-V": 4.17, "PBE0-D3(BJ)": 4.07, "r²SCAN-D4": 3.95, "B2GP-PLYP-D3(BJ)": 4.08, "CCSD(T)": 4.09}, "agreement": "They agree on its sign, and span 0.22 eV (5% of ωB97M-V's).", "of_which_eV": {"zero-point": -0.36, "spin–orbit": 0.0}}, {"dissociative attachment": "e⁻ + tBuOH → tBu + OH⁻", "eV": {"ωB97M-V": 2.33, "PBE0-D3(BJ)": 2.25, "r²SCAN-D4": 2.1, "B2GP-PLYP-D3(BJ)": 2.2, "CCSD(T)": 2.3}, "agreement": "They agree on its sign, and span 0.23 eV (10% of ωB97M-V's).", "of_which_eV": {"zero-point": -0.29, "spin–orbit": 0.0}}, {"ion pair": "e⁻ + tBuOH → tBu⁺ + OH⁻ + e⁻", "eV": {"ωB97M-V": 8.94, "PBE0-D3(BJ)": 8.99, "r²SCAN-D4": 8.88, "B2GP-PLYP-D3(BJ)": 8.92, "CCSD(T)": 9.1}, "agreement": "They agree on its sign, and span 0.22 eV (2% of ωB97M-V's).", "of_which_eV": {"zero-point": -0.28, "spin–orbit": 0.0}}]}, {"parts": [{"species": "OtBu", "name": "tert-butoxyl radical", "spins": {"OtBu": "doublet", "OtBu⁺": "singlet", "OtBu⁻": "singlet"}, "in_ωB97M-V_eV": {"adiabatic electron affinity": 1.78}, "notes": ["OtBu⁺ has 1 stretched or broken C–C bond (2.40 Å) and 1 new C–O contact at a bonding distance (1.47 Å).", "In the search's def2-SVP, the lowest form with the neutral's bonds is a triplet 3.6 eV higher, which may not be a minimum."]}, {"species": "H", "name": "hydrogen atom", "spins": {"H": "doublet", "H⁺": "singlet", "H⁻": "singlet"}, "in_ωB97M-V_eV": {"adiabatic ionisation energy": 13.45, "adiabatic electron affinity": 0.76}}], "thresholds": [{"bond dissociation energy at 0 K": "tBuOH → OtBu + H", "eV": {"ωB97M-V": 4.45, "PBE0-D3(BJ)": 4.29, "r²SCAN-D4": 4.25, "B2GP-PLYP-D3(BJ)": 4.42, "CCSD(T)": 4.52}, "agreement": "They agree on its sign, and span 0.27 eV (6% of ωB97M-V's).", "of_which_eV": {"zero-point": -0.36, "spin–orbit": 0.0}}, {"dissociative ionisation": "e⁻ + tBuOH → OtBu⁺ (rearranged) + H + 2 e⁻", "eV": {"ωB97M-V": 10.27, "PBE0-D3(BJ)": 10.2, "r²SCAN-D4": 10.18, "B2GP-PLYP-D3(BJ)": 10.23, "CCSD(T)": 10.45}, "of_which_eV": {"zero-point": -0.31, "spin–orbit": 0.0}}, {"dissociative ionisation": "e⁻ + tBuOH → OtBu + H⁺ + 2 e⁻", "eV": {"ωB97M-V": 17.9, "PBE0-D3(BJ)": 17.93, "r²SCAN-D4": 17.85, "B2GP-PLYP-D3(BJ)": 18.0, "CCSD(T)": 18.13}, "of_which_eV": {"zero-point": -0.36, "spin–orbit": 0.0}}, {"dissociative attachment": "e⁻ + tBuOH → OtBu⁻ + H", "eV": {"ωB97M-V": 2.67, "PBE0-D3(BJ)": 2.63, "r²SCAN-D4": 2.54, "B2GP-PLYP-D3(BJ)": 2.59, "CCSD(T)": 2.64}, "agreement": "They agree on its sign, and span 0.13 eV (5% of ωB97M-V's).", "of_which_eV": {"zero-point": -0.41, "spin–orbit": 0.0}}, {"dissociative attachment": "e⁻ + tBuOH → OtBu + H⁻", "eV": {"ωB97M-V": 3.68, "PBE0-D3(BJ)": 3.71, "r²SCAN-D4": 3.57, "B2GP-PLYP-D3(BJ)": 3.91, "CCSD(T)": 3.8}, "agreement": "They agree on its sign, and span 0.34 eV (9% of ωB97M-V's).", "of_which_eV": {"zero-point": -0.36, "spin–orbit": 0.0}}, {"ion pair": "e⁻ + tBuOH → OtBu⁺ (rearranged) + H⁻ + e⁻", "eV": {"ωB97M-V": 9.51, "PBE0-D3(BJ)": 9.61, "r²SCAN-D4": 9.5, "B2GP-PLYP-D3(BJ)": 9.72, "CCSD(T)": 9.73}, "agreement": "They agree on its sign, and span 0.23 eV (2% of ωB97M-V's).", "of_which_eV": {"zero-point": -0.31, "spin–orbit": 0.0}}]}, {"parts": [{"species": "CH3C(CH2)(CH3)OH", "spins": {"CH3C(CH2)(CH3)OH": "doublet", "CH3C(CH2)(CH3)OH⁺": "singlet", "CH3C(CH2)(CH3)OH⁻": "singlet"}, "in_ωB97M-V_eV": {"adiabatic ionisation energy, to CH3C(CH2)(CH3)OH⁺ (rearranged)": 5.74, "adiabatic electron affinity": 0.65}, "notes": ["CH3C(CH2)(CH3)OH⁺ has 1 stretched or broken C–C bond (2.55 Å) and 1 new C–C contact at a bonding distance (1.53 Å).", "In the search's def2-SVP, the lowest form with the neutral's bonds is a triplet 4.2 eV higher, which may not be a minimum."]}, {"species": "H", "name": "hydrogen atom", "spins": {"H": "doublet", "H⁺": "singlet", "H⁻": "singlet"}, "in_ωB97M-V_eV": {"adiabatic ionisation energy": 13.45, "adiabatic electron affinity": 0.76}}], "thresholds": [{"bond dissociation energy at 0 K": "tBuOH → CH3C(CH2)(CH3)OH + H", "eV": {"ωB97M-V": 4.35, "PBE0-D3(BJ)": 4.19, "r²SCAN-D4": 4.12, "B2GP-PLYP-D3(BJ)": 4.26, "CCSD(T)": 4.35}, "agreement": "They agree on its sign, and span 0.23 eV (5% of ωB97M-V's).", "of_which_eV": {"zero-point": -0.4, "spin–orbit": 0.0}}, {"dissociative ionisation": "e⁻ + tBuOH → CH3C(CH2)(CH3)OH⁺ (rearranged) + H + 2 e⁻", "eV": {"ωB97M-V": 10.09, "PBE0-D3(BJ)": 9.99, "r²SCAN-D4": 10.01, "B2GP-PLYP-D3(BJ)": 10.09, "CCSD(T)": 10.28}, "of_which_eV": {"zero-point": -0.28, "spin–orbit": 0.0}}, {"dissociative ionisation": "e⁻ + tBuOH → CH3C(CH2)(CH3)OH + H⁺ + 2 e⁻", "eV": {"ωB97M-V": 17.8, "PBE0-D3(BJ)": 17.83, "r²SCAN-D4": 17.72, "B2GP-PLYP-D3(BJ)": 17.83, "CCSD(T)": 17.95}, "of_which_eV": {"zero-point": -0.4, "spin–orbit": 0.0}}, {"dissociative attachment": "e⁻ + tBuOH → CH3C(CH2)(CH3)OH⁻ + H", "eV": {"ωB97M-V": 3.69, "PBE0-D3(BJ)": 3.7, "r²SCAN-D4": 3.66, "B2GP-PLYP-D3(BJ)": 3.7, "CCSD(T)": 3.69}, "agreement": "They agree on its sign, and span 0.04 eV (1% of ωB97M-V's).", "of_which_eV": {"zero-point": -0.44, "spin–orbit": 0.0}}, {"dissociative attachment": "e⁻ + tBuOH → CH3C(CH2)(CH3)OH + H⁻", "eV": {"ωB97M-V": 3.58, "PBE0-D3(BJ)": 3.61, "r²SCAN-D4": 3.44, "B2GP-PLYP-D3(BJ)": 3.75, "CCSD(T)": 3.63}, "agreement": "They agree on its sign, and span 0.31 eV (9% of ωB97M-V's).", "of_which_eV": {"zero-point": -0.4, "spin–orbit": 0.0}}, {"ion pair": "e⁻ + tBuOH → CH3C(CH2)(CH3)OH⁺ (rearranged) + H⁻ + e⁻", "eV": {"ωB97M-V": 9.33, "PBE0-D3(BJ)": 9.4, "r²SCAN-D4": 9.33, "B2GP-PLYP-D3(BJ)": 9.58, "CCSD(T)": 9.56}, "agreement": "They agree on its sign, and span 0.25 eV (3% of ωB97M-V's).", "of_which_eV": {"zero-point": -0.28, "spin–orbit": 0.0}}]}], "notes": ["In ωB97M-V the lowest dissociative ionisation here is e⁻ + tBuOH → (CH3)2COH⁺ + CH3 + 2 e⁻, at 9.66 eV. It's the lowest in the other methods too.", "In ωB97M-V the lowest dissociative attachment here is e⁻ + tBuOH → tBu + OH⁻, at 2.33 eV. It's the lowest in the other methods too."]}, "structures": [{"species": "tBuOH", "spin": "singlet", "in_ωB97X-D3(BJ)": {"parts": [{"part": "CH3", "count": 1, "distances_Å": {"C–H": [1.101, 1.101, 1.101]}, "Hirshfeld_charge_e": 0.02}, {"part": "C", "count": 1, "distances_Å": {"C–C": 1.526}, "Hirshfeld_charge_e": 0.05}, {"part": "CH3", "count": 2, "distances_Å": {"C–C": 1.532, "C–H": [1.101, 1.102, 1.103]}, "Hirshfeld_charge_e": 0.01}, {"part": "OH", "count": 1, "distances_Å": {"C–O": 1.437, "O–H": 0.964}, "Hirshfeld_charge_e": -0.08}], "zero_point_energy_eV": 3.712, "atoms_Å": "C 0.000 0.000 0.000; C 0.268 -1.492 -0.176; C -0.144 -2.271 1.076; C 1.740 -1.745 -0.514; O -0.555 -1.892 -1.285; H 0.591 0.407 0.835; H -1.067 0.172 0.207; H 0.266 0.544 -0.919; H -1.211 -2.107 1.293; H 0.018 -3.353 0.934; H 0.445 -1.956 1.952; H 1.925 -2.821 -0.674; H 2.018 -1.206 -1.432; H 2.399 -1.410 0.304; H -0.417 -2.836 -1.432"}}, {"species": "tBuOH⁺", "spin": "doublet", "⟨S²⟩_in_ωB97M-V": 0.75, "starts_relaxed": {"by the learned potential": 44, "by DFT": 2}, "in_ωB97X-D3(BJ)": {"parts": [{"part": "CH3", "count": 1, "distances_Å": {"C–H": [1.097, 1.099, 1.104]}, "Hirshfeld_charge_e": 0.18, "Hirshfeld_spin": 0.07}, {"part": "C", "count": 1, "distances_Å": {"C–C": 1.513}, "Hirshfeld_charge_e": 0.14, "Hirshfeld_spin": 0.16}, {"part": "CH3", "count": 1, "distances_Å": {"C–C": 1.513, "C–H": [1.098, 1.101, 1.104]}, "Hirshfeld_charge_e": 0.17, "Hirshfeld_spin": 0.06}, {"part": "CH3", "count": 1, "distances_Å": {"C–C": 1.803, "C–H": [1.095, 1.096, 1.097]}, "Hirshfeld_charge_e": 0.32, "Hirshfeld_spin": 0.41}, {"part": "OH", "count": 1, "distances_Å": {"C–O": 1.344, "O–H": 0.977}, "Hirshfeld_charge_e": 0.2, "Hirshfeld_spin": 0.31}], "zero_point_energy_eV": 3.642, "atoms_Å": "C 0.000 0.000 0.000; C 0.101 -1.504 -0.134; C -0.162 -2.359 1.087; C 1.846 -1.765 -0.506; O -0.443 -1.929 -1.286; H 0.628 0.368 0.821; H -1.055 0.227 0.233; H 0.260 0.510 -0.938; H -1.223 -2.223 1.361; H 0.019 -3.428 0.897; H 0.454 -2.035 1.935; H 1.950 -2.848 -0.631; H 2.027 -1.182 -1.415; H 2.301 -1.362 0.406; H -0.665 -2.880 -1.267"}}], "run_times": ["ωB97X-D3(BJ) relaxations of a neutral species, with its vibrations, and its single points in four functionals and with spin–orbit coupling, and its ions at that structure, its Hartree–Fock orbitals and its dipole in small fields, in PySCF, 8 runs (1 to 15 atoms): 6 to 989 s each on 4 vCPUs (AMD EPYC).", "CCSD(T) in a quadruple-zeta basis, in PySCF, 21 runs (11 to 15 atoms): 47 to 656 s each on 8 vCPUs (AMD EPYC).", "search over the ions' shapes, conformers and spins, with the learned potential OrbMol-v2, 6 runs (4 to 15 atoms): 24 to 132 s each on 4 vCPUs (AMD EPYC).", "ωB97X-D3(BJ) relaxations of a cation, with its vibrations, and its single points in four functionals and with spin–orbit coupling, in PySCF, 8 runs (1 to 15 atoms): 4 to 493 s each on 4 vCPUs (AMD EPYC).", "ωB97X-D3(BJ) relaxations of an anion, in PySCF (15 atoms): 63 s on 4 vCPUs (Intel Xeon).", "search over shapes, conformers and spins, with the learned potential OrbMol-v2, 2 runs (11 to 14 atoms): 18 to 26 s each on 4 vCPUs (AMD EPYC).", "ωB97X-D3(BJ) relaxations of an anion, with its vibrations, and its single points in four functionals and with spin–orbit coupling, in PySCF, 7 runs (1 to 14 atoms): 4 to 631 s each on 4 vCPUs (AMD EPYC).", "CCSD(T) in a quadruple-zeta basis, in PySCF, 9 runs (1 to 4 atoms): 4 to 14 s each on 4 vCPUs (AMD EPYC)."]}